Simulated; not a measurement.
{"formula": "Fe2(SO4)3", "space_group": "R-3", "property": "infrared spectrum", "method": {"name": "r²SCAN+U (U = 2.5 eV on Fe), from the harmonic vibrations at Γ and the Born charges, with those charges from Berry phases, and with the electronic permittivity in HSE06", "program": "dft", "known_error": "In our tests of r²SCAN on 200 measured infrared and Raman lines of 41 crystals, half of the frequencies were within 1.6% and nine in ten within 7%, soft ones worst, but no intensity was compared with a measurement; none of those tests was on a magnet."}, "notes": ["In our tests HSE06's electronic permittivity was 5% below the measured one in MnO, and 7 to 25% below PBEsol+U's in four oxides.", "By symmetry, the optical modes are 17Ag + 17Eg, seen in Raman spectra alone; and 16Au + 16Eu, seen in infrared spectra alone.", "Only a few kinds of bond are examined in naming a mode's motion, so it may also stretch others.", "The lines are at their harmonic, transverse frequencies. Stability away from Γ wasn't calculated. Intensities are areas, averaged over directions and for a mole of the formula as it's written. A relative one has the largest as 100, and is null where symmetry forbids the line. Brackets give the direction of the field that is absorbed. Only the main shares of the kinetic energy are given.", "The remaining notes are on the crystal's structure and ground state.", "In our tests on oxides, the gap in r²SCAN with a U missed measured ones by 0.5 eV on average, and was about as often too wide as too narrow.", "r²SCAN+U can choose the wrong magnetic order, or give one to a crystal that really has none."], "structure": {"cell": {"a": 8.248, "c": 22.404}, "sites": [["Fe", "6c", 0, 0, 0.1443], ["Fe", "6c", 0, 0, 0.3498], ["S", "18f", 0.0027, 0.2904, 0.7493], ["O", "18f", 0.0113, 0.8051, 0.1939], ["O", "18f", 0.0335, 0.2069, 0.0899], ["O", "18f", 0.083, 0.2258, 0.7023], ["O", "18f", 0.0829, 0.2294, 0.3995]], "relaxed_in": "r²SCAN+U (U = 2.5 eV on Fe)", "starting_structure": "a measured one from the Crystallography Open Database"}, "values": {"infrared_active_lines": 32, "strongest_line_cm-1": 1090, "its_intensity_km_per_mol": 6905, "total_intensity_km_per_mol": 19165, "highest_polar_longitudinal_frequency_cm-1": 1276, "lines": [{"frequency_cm-1": 76, "symmetry": "Eg", "relative_intensity": null, "raman_active": true, "kinetic_energy": "O 88%", "motion": "turns SO₄ groups"}, {"frequency_cm-1": 96, "symmetry": "Eu (⊥ c)", "relative_intensity": 0, "raman_active": false, "kinetic_energy": "O 87%", "motion": "turns SO₄ groups"}, {"frequency_cm-1": 113, "symmetry": "Au (∥ c)", "relative_intensity": 0, "raman_active": false, "kinetic_energy": "O 83%", "motion": "turns SO₄ groups"}, {"frequency_cm-1": 114, "symmetry": "Eg", "relative_intensity": null, "raman_active": true, "kinetic_energy": "O 71%, S 19%", "motion": "shifts SO₄ groups"}, {"frequency_cm-1": 116, "symmetry": "Ag", "relative_intensity": null, "raman_active": true, "kinetic_energy": "O 72%, Fe 28%", "motion": "turns SO₄ groups"}, {"frequency_cm-1": 139, "symmetry": "Eg", "relative_intensity": null, "raman_active": true, "kinetic_energy": "O 61%, Fe 30%"}, {"frequency_cm-1": 143, "symmetry": "Au (∥ c)", "relative_intensity": 0, "raman_active": false, "kinetic_energy": "O 65%, S 26%", "motion": "shifts SO₄ groups"}, {"frequency_cm-1": 145, "symmetry": "Ag", "relative_intensity": null, "raman_active": true, "kinetic_energy": "Fe 41%, O 39%, S 20%"}, {"frequency_cm-1": 150, "symmetry": "Eu (⊥ c)", "relative_intensity": 0, "raman_active": false, "kinetic_energy": "O 57%, Fe 26%, S 17%"}, {"frequency_cm-1": 155, "symmetry": "Ag", "relative_intensity": null, "raman_active": true, "kinetic_energy": "O 54%, S 29%, Fe 17%", "motion": "shifts SO₄ groups"}, {"frequency_cm-1": 160, "symmetry": "Eg", "relative_intensity": null, "raman_active": true, "kinetic_energy": "O 45%, Fe 35%, S 19%"}, {"frequency_cm-1": 175, "symmetry": "Eg", "relative_intensity": null, "raman_active": true, "kinetic_energy": "O 76%"}, {"frequency_cm-1": 178, "symmetry": "Eu (⊥ c)", "relative_intensity": 4, "raman_active": false, "kinetic_energy": "O 79%, Fe 15%", "motion": "turns SO₄ groups"}, {"frequency_cm-1": 186, "symmetry": "Ag", "relative_intensity": null, "raman_active": true, "kinetic_energy": "O 79%, Fe 18%", "motion": "turns SO₄ groups"}, {"frequency_cm-1": 194, "symmetry": "Au (∥ c)", "relative_intensity": 0, "raman_active": false, "kinetic_energy": "O 89%", "motion": "turns SO₄ groups"}, {"frequency_cm-1": 199, "symmetry": "Eu (⊥ c)", "relative_intensity": 3, "raman_active": false, "kinetic_energy": "O 75%, Fe 15%"}, {"frequency_cm-1": 206, "symmetry": "Ag", "relative_intensity": null, "raman_active": true, "kinetic_energy": "O 85%", "motion": "turns SO₄ groups"}, {"frequency_cm-1": 212, "symmetry": "Au (∥ c)", "relative_intensity": 5, "raman_active": false, "kinetic_energy": "O 74%, Fe 25%", "motion": "turns SO₄ groups"}, {"frequency_cm-1": 228, "symmetry": "Ag", "relative_intensity": null, "raman_active": true, "kinetic_energy": "O 53%, Fe 44%"}, {"frequency_cm-1": 232, "symmetry": "Eu (⊥ c)", "relative_intensity": 1, "raman_active": false, "kinetic_energy": "O 78%"}, {"frequency_cm-1": 234, "symmetry": "Eg", "relative_intensity": null, "raman_active": true, "kinetic_energy": "O 89%", "motion": "turns SO₄ groups"}, {"frequency_cm-1": 255, "symmetry": "Eu (⊥ c)", "relative_intensity": 3, "raman_active": false, "kinetic_energy": "Fe 53%, O 44%"}, {"frequency_cm-1": 273, "symmetry": "Au (∥ c)", "relative_intensity": 4, "raman_active": false, "kinetic_energy": "O 68%, S 20%", "motion": "shifts SO₄ groups"}, {"frequency_cm-1": 286, "symmetry": "Ag", "relative_intensity": null, "raman_active": true, "kinetic_energy": "O 53%, Fe 39%", "motion": "stretches Fe–O"}, {"frequency_cm-1": 293, "symmetry": "Eu (⊥ c)", "relative_intensity": 28, "raman_active": false, "kinetic_energy": "O 54%, Fe 39%", "motion": "stretches Fe–O"}, {"frequency_cm-1": 293, "symmetry": "Au (∥ c)", "relative_intensity": 7, "raman_active": false, "kinetic_energy": "O 59%, Fe 35%"}, {"frequency_cm-1": 296, "symmetry": "Eg", "relative_intensity": null, "raman_active": true, "kinetic_energy": "Fe 62%, O 36%"}, {"frequency_cm-1": 308, "symmetry": "Eg", "relative_intensity": null, "raman_active": true, "kinetic_energy": "O 54%, Fe 36%", "motion": "stretches Fe–O"}, {"frequency_cm-1": 309, "symmetry": "Ag", "relative_intensity": null, "raman_active": true, "kinetic_energy": "O 79%, S 21%", "motion": "shifts SO₄ groups"}, {"frequency_cm-1": 312, "symmetry": "Au (∥ c)", "relative_intensity": 4, "raman_active": false, "kinetic_energy": "Fe 59%, O 40%"}, {"frequency_cm-1": 424, "symmetry": "Eu (⊥ c)", "relative_intensity": 0, "raman_active": false, "kinetic_energy": "O 98%", "motion": "bends SO₄ groups"}, {"frequency_cm-1": 437, "symmetry": "Eg", "relative_intensity": null, "raman_active": true, "kinetic_energy": "O 97%", "motion": "bends SO₄ groups"}, {"frequency_cm-1": 443, "symmetry": "Eu (⊥ c)", "relative_intensity": 0, "raman_active": false, "kinetic_energy": "O 98%", "motion": "bends SO₄ groups"}, {"frequency_cm-1": 451, "symmetry": "Ag", "relative_intensity": null, "raman_active": true, "kinetic_energy": "O 99%", "motion": "bends SO₄ groups"}, {"frequency_cm-1": 451, "symmetry": "Au (∥ c)", "relative_intensity": 0, "raman_active": false, "kinetic_energy": "O 92%", "motion": "bends SO₄ groups"}, {"frequency_cm-1": 459, "symmetry": "Eg", "relative_intensity": null, "raman_active": true, "kinetic_energy": "O 97%", "motion": "bends SO₄ groups"}, {"frequency_cm-1": 459, "symmetry": "Ag", "relative_intensity": null, "raman_active": true, "kinetic_energy": "O 97%", "motion": "bends SO₄ groups"}, {"frequency_cm-1": 464, "symmetry": "Au (∥ c)", "relative_intensity": 0, "raman_active": false, "kinetic_energy": "O 94%", "motion": "bends SO₄ groups"}, {"frequency_cm-1": 581, "symmetry": "Eu (⊥ c)", "relative_intensity": 2, "raman_active": false, "kinetic_energy": "O 69%, S 31%", "motion": "bends SO₄ groups"}, {"frequency_cm-1": 585, "symmetry": "Eg", "relative_intensity": null, "raman_active": true, "kinetic_energy": "O 69%, S 30%", "motion": "bends SO₄ groups"}, {"frequency_cm-1": 595, "symmetry": "Au (∥ c)", "relative_intensity": 0, "raman_active": false, "kinetic_energy": "O 67%, S 30%", "motion": "bends SO₄ groups"}, {"frequency_cm-1": 598, "symmetry": "Ag", "relative_intensity": null, "raman_active": true, "kinetic_energy": "O 72%, S 28%", "motion": "bends SO₄ groups"}, {"frequency_cm-1": 607, "symmetry": "Eu (⊥ c)", "relative_intensity": 2, "raman_active": false, "kinetic_energy": "O 67%, S 30%", "motion": "bends SO₄ groups"}, {"frequency_cm-1": 610, "symmetry": "Au (∥ c)", "relative_intensity": 0, "raman_active": false, "kinetic_energy": "O 71%, S 29%", "motion": "bends SO₄ groups"}, {"frequency_cm-1": 611, "symmetry": "Eg", "relative_intensity": null, "raman_active": true, "kinetic_energy": "O 72%, S 25%", "motion": "bends SO₄ groups"}, {"frequency_cm-1": 614, "symmetry": "Ag", "relative_intensity": null, "raman_active": true, "kinetic_energy": "O 71%, S 25%", "motion": "bends SO₄ groups"}, {"frequency_cm-1": 640, "symmetry": "Eg", "relative_intensity": null, "raman_active": true, "kinetic_energy": "O 71%, S 27%", "motion": "bends SO₄ groups"}, {"frequency_cm-1": 642, "symmetry": "Au (∥ c)", "relative_intensity": 2, "raman_active": false, "kinetic_energy": "O 69%, S 31%", "motion": "bends SO₄ groups"}, {"frequency_cm-1": 652, "symmetry": "Eu (⊥ c)", "relative_intensity": 0, "raman_active": false, "kinetic_energy": "O 72%, S 24%", "motion": "bends SO₄ groups"}, {"frequency_cm-1": 659, "symmetry": "Ag", "relative_intensity": null, "raman_active": true, "kinetic_energy": "O 72%, S 23%", "motion": "bends SO₄ groups"}, {"frequency_cm-1": 1047, "symmetry": "Eu (⊥ c)", "relative_intensity": 0, "raman_active": false, "kinetic_energy": "O 93%", "motion": "stretches S–O"}, {"frequency_cm-1": 1051, "symmetry": "Eg", "relative_intensity": null, "raman_active": true, "kinetic_energy": "O 95%", "motion": "stretches S–O"}, {"frequency_cm-1": 1053, "symmetry": "Au (∥ c)", "relative_intensity": 7, "raman_active": false, "kinetic_energy": "O 94%", "motion": "stretches S–O"}, {"frequency_cm-1": 1066, "symmetry": "Ag", "relative_intensity": null, "raman_active": true, "kinetic_energy": "O 95%", "motion": "stretches S–O"}, {"frequency_cm-1": 1070, "symmetry": "Eg", "relative_intensity": null, "raman_active": true, "kinetic_energy": "O 62%, S 38%", "motion": "stretches S–O antisymmetrically"}, {"frequency_cm-1": 1072, "symmetry": "Eu (⊥ c)", "relative_intensity": 22, "raman_active": false, "kinetic_energy": "O 64%, S 36%", "motion": "stretches S–O antisymmetrically"}, {"frequency_cm-1": 1089, "symmetry": "Eg", "relative_intensity": null, "raman_active": true, "kinetic_energy": "O 59%, S 40%", "motion": "stretches S–O antisymmetrically"}, {"frequency_cm-1": 1090, "symmetry": "Eu (⊥ c)", "relative_intensity": 100, "raman_active": false, "kinetic_energy": "O 60%, S 40%", "motion": "stretches S–O antisymmetrically"}, {"frequency_cm-1": 1091, "symmetry": "Ag", "relative_intensity": null, "raman_active": true, "kinetic_energy": "O 62%, S 37%", "motion": "stretches S–O antisymmetrically"}, {"frequency_cm-1": 1092, "symmetry": "Au (∥ c)", "relative_intensity": 59, "raman_active": false, "kinetic_energy": "O 62%, S 38%", "motion": "stretches S–O antisymmetrically"}, {"frequency_cm-1": 1109, "symmetry": "Eu (⊥ c)", "relative_intensity": 16, "raman_active": false, "kinetic_energy": "O 58%, S 42%", "motion": "stretches S–O antisymmetrically"}, {"frequency_cm-1": 1115, "symmetry": "Eg", "relative_intensity": null, "raman_active": true, "kinetic_energy": "O 57%, S 42%", "motion": "stretches S–O antisymmetrically"}, {"frequency_cm-1": 1118, "symmetry": "Ag", "relative_intensity": null, "raman_active": true, "kinetic_energy": "O 58%, S 42%", "motion": "stretches S–O antisymmetrically"}, {"frequency_cm-1": 1224, "symmetry": "Au (∥ c)", "relative_intensity": 0, "raman_active": false, "kinetic_energy": "O 62%, S 38%", "motion": "stretches S–O antisymmetrically"}, {"frequency_cm-1": 1252, "symmetry": "Au (∥ c)", "relative_intensity": 1, "raman_active": false, "kinetic_energy": "O 61%, S 39%", "motion": "stretches S–O antisymmetrically"}, {"frequency_cm-1": 1254, "symmetry": "Ag", "relative_intensity": null, "raman_active": true, "kinetic_energy": "O 60%, S 40%", "motion": "stretches S–O antisymmetrically"}]}, "ground_state": {"method": "r²SCAN+U", "program": "dft", "energy_above_hull_meV_per_atom": 0, "magnetic_order": "ferrimagnetic"}, "notes_on_the_results": {"notes": ["The Born charges, as means over directions and each element's atoms, are 4.33 for Fe, 4.58 for S and −1.87 for O. A line's dipole needn't follow from the mean Born charges, since their principal values run from −3.85 to −0.86 for O.", "The remaining notes are on the crystal's structure and ground state.", "Its opposed Fe moments are equal, as in an antiferromagnet, and it counts as ferrimagnetic only because no symmetry relates their sites."]}, "run_times": {"this_property": ["r²SCAN+U finite-difference Γ-point phonons with their ground state (34 atoms, 50 k-points, spin-polarised): 26 min on 16 vCPUs (AMD EPYC).", "r²SCAN+U single point with Berry-phase polarisation, 35 runs (34 atoms, 4×4×4 k-mesh, spin-polarised): 84 s to 5.5 min each on 16 vCPUs (AMD EPYC), summing to 1.9 h.", "HSE06 single point (34 atoms, 16 k-points, spin-polarised): 56 s on 16 vCPUs (AMD EPYC).", "HSE06 DFPT permittivity and Born charges with their ground state (34 atoms, 16 k-points, spin-polarised): 18 min on 32 vCPUs (AMD EPYC).", "Together these used 48 vCPU-hours."]}}